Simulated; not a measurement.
{"formula": "Ca2Bi2O5", "space_group": "P2_1/c", "property": "vacancy", "of": {"defect": "Bi vacancy", "charge": 0}, "method": {"name": "r²SCAN supercell, relaxed in a fixed cell", "program": "dft", "known_error": "In 25 pure metals the vacancy's energy was 0.3 eV from the measured one on average and up to 1.1 eV off, and five vacancies other than O's in compounds with a gap were 0.2 to 1.1 eV too low; no alloy or metallic compound was checked, and of magnetic compounds only two oxides, whose O vacancies were 0.3 and 0.9 eV too high."}, "notes": ["It is in a supercell of 72 atoms that repeats every 10.6 Å.", "In the compound the chemical potential of Bi is at most its element's, and wherever it is lower, the vacancy costs less by as much.", "Only the neutral defect was calculated, though in a crystal with a gap a charged one may cost less.", "The values leave out spin–orbit coupling.", "The remaining notes are on the crystal's structure and ground state.", "With spin–orbit coupling a gap in r²SCAN is usually too narrow, so it needn't be nearer the real one than the gap without."], "caution": "Some of these results are doubtful; see the notes after them.", "values": {"formation_energy_with_its_atom_put_in_its_element_eV": 4.07, "the_same_with_no_atom_moved_eV": 6.93, "element_as": "rhombohedral Bi (space group R-3m)", "change_of_net_moment_muB": 1.0}, "structure": {"cell": {"a": 7.034, "b": 6.665, "c": 6.243, "beta": 104.15}, "sites": [["Ca", "4e", 0.3892, 0.0811, 0.2093], ["Bi", "4e", 0.1235, 0.6187, 0.2297], ["O", "2a", 0, 0, 0], ["O", "4e", 0.3104, 0.6779, 0.9396], ["O", "4e", 0.3339, 0.1041, 0.8197]], "relaxed_in": "r²SCAN", "starting_structure": "a guess, made by putting other elements into another crystal's structure, and relaxing or resizing it with learned potentials"}, "ground_state": {"method": "r²SCAN", "program": "dft", "energy_above_hull_meV_per_atom": 51, "magnetic_order": "none"}, "notes_on_the_results": {"notes": ["Relaxing moves the nearest atoms: 3 O by between 0.51 Å inwards and 0.35 Å outwards. That counts only the distance from the site, and the whole move is up to 1.18 Å. The distances that shorten by 0.4 Å or more, to under 3.6 Å, are 1 Ca–O from 2.78 to 2.38 Å, 1 Ca–O from 2.98 to 2.46 Å, 1 O–O from 2.93 to 1.34 Å, 1 Ca–O from 4.82 to 3.35 Å and 1 Ca–O from 4.58 to 3.58 Å. One further Ca atom moves by 0.6 Å.", "The crystal's gap in r²SCAN is 2.35 eV, and the vacancy leaves 1.0 empty states about 0.3 eV above the valence band.", "Many real oxides, nitrides and halides trap a hole on one or two anions beside a cation's vacancy, and a functional without exact exchange tends to spread it. So such a vacancy's empty levels may lie much deeper in the gap, and nothing here shows that it is a shallow acceptor.", "A learned potential (PET-OMat) gave DFT its first guess. It also pushed the atoms around this vacancy to look for other minima, and the lowest that it reached in that way led DFT to the same energy as another starting structure. Eight further starting structures for DFT had a new bond between two of the vacancy's anions, or one anion moved into the empty site. Those gave no clearly lower form. Also relaxed: the same site from the undistorted crystal, 0.44 eV higher (its largest move is Ca's 1.00 Å and its shortest new contact is Bi–O at 2.07 Å); the same site from a starting structure with an anion in the empty site, 0.71 eV higher (its largest move is O's 2.12 Å and its shortest new contact is O–O at 1.35 Å); the same site from a starting structure with bonded anions, 0.84 eV higher (its largest move is O's 2.11 Å and its shortest new contact is O–O at 1.42 Å); the same site from a starting structure with an anion in the empty site, 0.92 eV higher; the same site from a starting structure with an anion in the empty site, 0.99 eV higher; the same site from a starting structure with bonded anions, 1.01 eV higher; the same site from a starting structure with bonded anions, 1.18 eV higher.", "The remaining notes are on the crystal's structure and ground state.", "Another structure of this formula, one from the Materials Project in space group P-1, lies 44 meV per atom below the crystal.", "Without spin–orbit coupling, a wide gap in r²SCAN of an oxide of Bi is typically within about 10% of the measured edge of absorption."]}, "run_times": {"this_property": ["The learned potential PET-OMat, relaxations of a supercell with a vacancy (71 atoms, 1 defect position): 50 s on 16 vCPUs (AMD EPYC).", "r²SCAN relaxation in a fixed cell, 23 runs (9 k-points): from 58 s (72 atoms, 7 steps) to 4.9 min (71 atoms, spin-polarised, 10 steps) on 16 vCPUs (Intel Xeon), summing to 60 min.", "r²SCAN single point, 25 runs: from 54 s (71 atoms, 9 k-points, spin-polarised) to 2.5 min (71 atoms, 18 k-points, spin-polarised) on 16 vCPUs (Intel Xeon), summing to 35 min.", "r²SCAN single point, 2 runs (18 atoms): 39 s (36 k-points) and 39 s (72 k-points) on 4 vCPUs (Intel Xeon).", "Together these used 26 vCPU-hours.", "Its runs, timed or not, include those on the perfect crystal, but not any shared ones behind its element's energy."]}}